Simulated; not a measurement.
{"formula": "CsLaCoCl6", "space_group": "C2", "property": "refractive index and optical absorption", "method": {"name": "r²SCAN+U+rVV10 by independent particles, moved to HSE06's gap, without excitons, local fields, phonons or spin–orbit coupling", "program": "dft", "known_error": "We have no test on magnets, and in our tests on 54 other crystals with direct gaps over 1.2 eV, it missed the refractive index measured below the gap by 3% on average."}, "notes": ["The onsets share the error of HSE06's gap. In our tests on 44 magnetic insulators of 3d metals, HSE06 missed the measured gap, mostly an edge of absorption, by 0.7 eV on average, and was usually too wide.", "Coordinates of k are in the reciprocal axes of the conventional cell.", "The remaining notes are on the crystal's structure and ground state.", "The crystal's structure is within 0.1 Å of space group P312.", "In our tests on five chlorides and bromides, the gap in r²SCAN with a U was up to 1.5 eV too narrow.", "r²SCAN+U+rVV10 can choose the wrong magnetic order, or give one to a crystal that really has none.", "With a U, an order of the d orbitals can distort a crystal far more than it really does."], "caution": "Some of these results are doubtful; see the notes after them.", "structure": {"cell": {"a": 6.806, "b": 11.909, "c": 7.592, "beta": 90.13}, "sites": [["Cs", "2a", 0, 0, 0], ["La", "2b", 0, 0.6658, 0.5], ["Co", "2b", 0, 0.334, 0.5], ["Cl", "4c", 0.126, 0.4827, 0.3021], ["Cl", "4c", 0.1548, 0.1929, 0.3059], ["Cl", "4c", 0.2077, 0.8257, 0.3071]], "relaxed_in": "r²SCAN+U+rVV10 (U = 2.3 eV on Co)", "starting_structure": "a calculated one from the Alexandria database"}, "values": {"refractive_index_at_long_wavelengths": 1.66, "electronic_permittivity": 2.74, "refractive_index_at_589_nm": 1.68, "refractive_index_at_589_nm_by_polarisation": {"along c": 1.66, "along a": 1.69, "along b": 1.69}, "birefringence_at_long_wavelengths": 0.024, "birefringence_at_589_nm": 0.027, "abbe_number": 39, "onset_of_direct_absorption_at_1_per_μm_eV": 5.05, "onset_above_band_gap_eV": 0.42, "onset_of_direct_absorption_at_10_per_μm_eV": 5.78, "direct_absorption_at_589_nm_per_μm": 0, "efficiency_of_an_ideal_solar_cell_0.5_μm_thick_by_direct_absorption_percent": 0.0}, "ground_state": {"method": "r²SCAN+U+rVV10", "program": "dft", "energy_above_hull_meV_per_atom": 110, "magnetic_order": "ferromagnetic", "kind_of_order_is_decided_in_this_method": false}, "notes_on_the_results": {"notes": ["Every transition is moved up by 1.02 eV, which makes the least direct gap 4.68 eV, as in HSE06. The band gap in HSE06 is 4.63 eV, and without a phonon or the flip of a spin nothing is absorbed between the two.", "The transition across r²SCAN+U+rVV10's least direct gap, at the zone-boundary point k = (0.5, 0.5, −0.5), is forbidden or nearly so: its Kane energy 2|p|²/m is under 0.01 eV. The first transition at that point whose mean Kane energy is 1 eV or more lies 2.48 eV higher.", "Direct absorption that is under 1 per μm, but can still matter in a thick piece, begins at the least direct gap of 4.68 eV.", "Some polarisation reaches 1 per μm at 4.70 eV, but from 4.75 to 5.03 eV none does, and only at 5.10 eV do they all. The first polarisation lies at 24° from a and the last nearly perpendicular to the ab plane, 58° apart. In between, the strongest absorption falls back to 0.00 per μm, at 4.96 eV.", "Up to 12 eV, the mean ε₂, smoothed by 0.1 eV, has peaks of 0.94 at 6.0 eV, 3.0 at 7.5 eV, 4.2 at 9.3 eV and 2.8 at 10.9 eV.", "In a magnet one shift for all transitions is crude, and those within an ion's own shell, which colour many such crystals, are missing. r²SCAN+U+rVV10 misplaces the f levels of La, so the transitions from or to them are unreliable.", "A weaker band lies below the main absorption, and the onset at 1 per μm may be either's.", "The remaining notes are on the crystal's structure and ground state.", "The crystal's relaxation began in space group P312 with 9 atoms in the primitive cell, and didn't keep that symmetry.", "The magnetic order is undecided, since the lowest states are too close to rank with confidence."]}, "run_times": {"this_property": ["HSE06 single point with band energies (9 atoms, 3×3×3 k-mesh, bands at 8 k-points, spin-polarised): 2.2 min on 16 vCPUs (Intel Xeon).", "r²SCAN+U+rVV10 single point with independent-particle optics (9 atoms, 180 k-points, 111 bands, k·p interpolation between the k-points, spin-polarised): 1.7 min on 16 vCPUs (Intel Xeon).", "r²SCAN+U+rVV10 single point with independent-particle optics (9 atoms, 180 k-points, 1 k-point for the optics, 43 empty bands, spin-polarised): 2.6 min on 16 vCPUs (Intel Xeon).", "Together these used 1.7 vCPU-hours."]}}